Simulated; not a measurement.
{"formula": "La2CuS4", "space_group": "P2_1/c", "property": "dielectric response", "method": {"name": "r²SCAN perturbation theory, at 0 K", "program": "dft"}, "notes": ["Our six compounds of Cu had electronic permittivities 15 to 38% too high.", "The indices and the reflectance, at normal incidence, hold well below the gap and above the vibrations, and the polarisability is by Clausius and Mossotti's relation. A single permittivity is a mean over directions, and the single index and the reflectance follow from the mean electronic permittivity. The principal indices are listed lowest first, and the birefringence is their spread.", "Tensors have x along a and y in the plane of a and b, and a Born tensor is that of the atom at its site's listed position, with a row for each direction of the field. An element's sites are numbered in the structure's order.", "The listed frequencies are harmonic, at Γ and transverse, with each degenerate set given once. Stability away from Γ wasn't calculated.", "The remaining notes are on the crystal's structure and ground state.", "r²SCAN puts Cu's and Ag's filled d levels too high, so such a compound's gap is typically 0.6 to 1.1 eV too narrow, and can close."], "caution": "Some of these results are doubtful; see the notes after them.", "values": {"static_permittivity": 22.6, "electronic_permittivity": 7.61, "ionic_permittivity": 15.0, "refractive_index": 2.76, "principal_refractive_indices": [2.722, 2.771, 2.782], "birefringence": 0.06, "reflectance_below_the_gap": 0.219, "electronic_polarisability_Å3_per_formula_unit": 25.5, "static_permittivity_tensor": [[21.4, 0, 4.6], [0, 20.4, 0], [4.6, 0, 26.0]], "electronic_permittivity_tensor": [[7.41, 0, -0.03], [0, 7.74, 0], [-0.03, 0, 7.68]], "born_charges_e": [{"site": "La1", "mean": 4.33, "tensor": [[3.75, -0.37, -0.27], [-0.07, 4.59, -0.02], [-0.45, 0.17, 4.66]]}, {"site": "La2", "mean": 4.35, "tensor": [[4.53, 0.48, 0.21], [0.54, 4.6, 0.08], [0.42, 0.13, 3.92]]}, {"site": "Cu", "mean": 0.35, "tensor": [[0.32, 0.05, -0.04], [0.16, 0.43, 0.02], [-0.05, 0.06, 0.29]]}, {"site": "S1", "mean": -2.52, "tensor": [[-2.29, -0.24, 0.33], [-0.27, -2.32, -0.15], [0.31, -0.21, -2.96]]}, {"site": "S2", "mean": -2.47, "tensor": [[-2.73, 0.18, -0.09], [0.2, -2.88, -0.1], [-0.05, -0.18, -1.8]]}, {"site": "S3", "mean": -2.47, "tensor": [[-2.29, 0.5, -0.2], [0.51, -2.59, -0.27], [-0.21, -0.03, -2.53]]}, {"site": "S4", "mean": -1.57, "tensor": [[-1.28, -0.52, 0.05], [-0.36, -1.83, 0.37], [0.02, 0.41, -1.59]]}], "infrared_active_frequencies_cm-1": [43, 51, 54, 54, 63, 72, 78, 89, 97, 106, 106, 114, 119, 119, 131, 140, 141, 146, 151, 163, 168, 190, 193, 204, 212, 214, 216, 226, 228, 239, 244, 267, 281, 287, 293, 319, 323, 331, 334], "permittivity_that_each_adds": [0.5, 3.58, 0.57, 0.56, 0.04, 1.03, 0.02, 0.03, 0.6, 0.8, 0.03, 0.03, 0.09, 0.0, 0.19, 0.3, 0.53, 0.08, 0.16, 0.67, 0.82, 0.53, 0.61, 0.47, 0.86, 0.32, 0.7, 0.11, 0.0, 0.64, 0.01, 0.0, 0.05, 0.01, 0.01, 0.0, 0.05, 0.01, 0.02], "other_optical_frequencies_cm-1": [40, 45, 60, 63, 71, 79, 86, 91, 102, 102, 105, 107, 109, 113, 123, 123, 136, 142, 156, 162, 171, 182, 204, 206, 209, 210, 218, 218, 223, 238, 250, 253, 258, 269, 285, 299, 317, 325, 330, 332, 462, 463], "highest_polar_longitudinal_frequency_cm-1": 336}, "structure": {"cell": {"a": 7.76, "b": 7.584, "c": 10.919, "beta": 104.66}, "sites": [["La", "4e", 0.0295, 0.1251, 0.3249], ["La", "4e", 0.4404, 0.2021, 0.139], ["Cu", "4e", 0.1776, 0.6163, 0.4959], ["S", "4e", 0.0539, 0.2123, 0.5867], ["S", "4e", 0.2527, 0.605, 0.707], ["S", "4e", 0.2903, 0.0675, 0.875], ["S", "4e", 0.3897, 0.5548, 0.0259]], "relaxed_in": "r²SCAN", "starting_structure": "a measured one from the Crystallography Open Database"}, "ground_state": {"method": "r²SCAN", "program": "dft", "energy_above_hull_meV_per_atom": 1, "magnetic_order": "none"}, "notes_on_the_results": {"notes": ["The k-mesh may be coarse for the vibrations. It wasn't refined further, since a small error in their forces would change the static permittivity by under 4%.", "Of the 15.0 that the ions add to the mean permittivity, 3.58 comes from the vibration at 51 cm⁻¹ (kinetic energy 63% S and 28% La). The lowest vibration that adds 0.1 or more is at 43 cm⁻¹ (41% La, 30% Cu and 29% S), and adds 0.50. The polar vibrations' mean frequency, weighted by what each adds and taken over inverse squares, is 76 cm⁻¹.", "The lowest optical vibration's kinetic energy is 72% Cu and 24% La, and the highest one's 100% S.", "The structure's symmetry forbids piezoelectricity.", "The remaining notes are on the crystal's structure and ground state.", "Learned potentials relaxed some other structures of this formula and put them higher, and DFT didn't calculate them, so one may still be lower."], "on_the_method": {"known_error": "In our tests against measurements, in r²SCAN, electronic permittivities over 5, in transition metals' compounds, were typically 16% too high (12 crystals), and static ones from 20 to 40 were 16% off (20, mostly measured at room temperature)."}}, "run_times": {"this_property": ["r²SCAN DFPT Γ-point phonons, permittivity and Born charges with their ground state (28 atoms, 24 k-points, further k-points of its own for the field's response): 87 s on 16 vCPUs (AMD EPYC)."]}}